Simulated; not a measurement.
{"formula": "C20H14ClN", "space_group": "P-1", "property": "orbital make-up of the electronic states", "method": {"name": "r²SCAN+rVV10, with Löwdin's projections of the states", "program": "our DFT code", "known_error": "In our tests on 61 crystals, our DFT code and VASP agreed within 0.05 eV on a centre and 1 point on a share nine times in ten, but another choice of orbitals often changes a share by 10 to 60% of itself, and typically moves a centre by 0.1 eV, or by 0.3 for an early metal's d and 0.7 for a metal's p."}, "notes": ["Our DFT code projects the states on free atoms' orbitals, made orthogonal by Löwdin's method, and our own script averages over energy, so counts and shares are approximate.", "A shell's centre is the mean energy of the middle 80% of its filled states, over all its element's atoms, and its marks are the means around their 10% and 90% points. Its count includes its share of the bonds, so a formally empty shell has one too.", "What a shell has below the lowest energy that is counted, as in the 2s bands of N, O and F, is left out, so its count can be short.", "Energies are from the valence-band top, and states are counted down to −12 eV. A shell may have gaps between its marks, so its centre is a mean and needn't be a level. Weight in a distant band can pull a mark far out, and the centre too.", "The shares of the highest filled and the lowest empty state are means over any states that are degenerate with them. Those within 0.3 eV can differ, since a flatter band nearby can outweigh that state.", "The rest of the states lies in shells that aren't named, such as most elements' outer s, or in no orbital, as between the atoms.", "The remaining notes are on the crystal's structure and ground state.", "In a crystal of molecules, the gap in r²SCAN+rVV10 was typically 35 to 45% narrower than by G₀W₀ in our tests."], "structure": {"cell": {"a": 5.535, "b": 10.324, "c": 13.28, "alpha": 103.06, "beta": 89.46, "gamma": 102.05}, "sites": [["C", "2i", 0.0332, 0.1857, 0.2848], ["C", "2i", 0.0437, 0.5806, 0.2521], ["C", "2i", 0.0218, 0.2829, 0.5802], ["C", "2i", 0.0561, 0.7764, 0.5301], ["C", "2i", 0.1131, 0.6336, 0.3561], ["C", "2i", 0.108, 0.2518, 0.3889], ["C", "2i", 0.1928, 0.2146, 0.2059], ["C", "2i", 0.1589, 0.3877, 0.7912], ["C", "2i", 0.2023, 0.9086, 0.7338], ["C", "2i", 0.2271, 0.2522, 0.6227], ["C", "2i", 0.2337, 0.4396, 0.9037], ["C", "2i", 0.2919, 0.3033, 0.727], ["C", "2i", 0.3234, 0.9201, 0.2401], ["C", "2i", 0.3375, 0.3439, 0.4104], ["C", "2i", 0.29, 0.9884, 0.832], ["C", "2i", 0.3525, 0.9205, 0.6478], ["C", "2i", 0.4178, 0.3043, 0.2293], ["C", "2i", 0.4109, 0.9941, 0.3371], ["C", "2i", 0.4774, 0.9291, 0.1568], ["C", "2i", 0.4913, 0.3698, 0.3321], ["H", "2i", 0.1409, 0.1655, 0.1257], ["H", "2i", 0.1489, 0.5137, 0.2045], ["H", "2i", 0.141, 0.8546, 0.2283], ["H", "2i", 0.1631, 0.5301, 0.9381], ["H", "2i", 0.1631, 0.3622, 0.9472], ["H", "2i", 0.2723, 0.6092, 0.3884], ["H", "2i", 0.1786, 0.9853, 0.8991], ["H", "2i", 0.3368, 0.1885, 0.5744], ["H", "2i", 0.3019, 0.9858, 0.4044], ["H", "2i", 0.3925, 0.3934, 0.4901], ["H", "2i", 0.3308, 0.5604, 0.6508], ["H", "2i", 0.4346, 0.4641, 0.9146], ["H", "2i", 0.4506, 0.278, 0.7589], ["H", "2i", 0.5394, 0.3242, 0.1676], ["N", "2i", 0.2768, 0.8543, 0.548], ["Cl", "2i", 0.3707, 0.8294, 0.0348]], "relaxed_in": "r²SCAN+rVV10", "starting_structure": "a measured one from the Crystallography Open Database"}, "values": {"filled_shells": {"C 2p": {"electrons_per_atom": 2.8, "centre_eV": -4.64, "lower_mark_eV": -9.3, "upper_mark_eV": -0.8}, "H 1s": {"electrons_per_atom": 0.7, "centre_eV": -5.48, "lower_mark_eV": -9.6, "upper_mark_eV": -2.9}, "N 2p": {"electrons_per_atom": 3.5, "centre_eV": -3.17, "lower_mark_eV": -8.6, "upper_mark_eV": -0.5}, "Cl 3p": {"electrons_per_atom": 5.1, "centre_eV": -3.34, "lower_mark_eV": -6.6, "upper_mark_eV": -1.8}}, "shares_within_0.3_eV_of_the_valence_band_top_percent": {"C 2p": 85, "N 2p": 7, "Cl 3p": 6, "H 1s": 1, "the rest": 1}, "shares_within_0.3_eV_of_the_conduction_band_bottom_percent": {"C 2p": 80, "N 2p": 15, "Cl 3p": 1, "H 1s": 1, "the rest": 4}, "shares_of_the_highest_filled_state_percent": {"C 2p": 83, "Cl 3p": 9, "N 2p": 5, "H 1s": 1, "the rest": 1}, "shares_of_the_lowest_empty_state_percent": {"C 2p": 80, "N 2p": 15, "Cl 3p": 1, "the rest": 4}}, "ground_state": {"method": "r²SCAN+rVV10", "program": "our DFT code", "energy_above_hull_meV_per_atom": 202, "magnetic_order": "none"}, "notes_on_the_results": {"notes": ["The remaining notes are on the crystal's structure and ground state.", "Its volume ends 7% smaller than in the measured structure from which it began. The calculation leaves out thermal and zero-point expansion."]}, "run_times": {"this_property": ["Our DFT code, r²SCAN+rVV10 single point with density of states (72 atoms, 45 k-points, 300-point k-mesh for the density of states): 5.1 min on 16 vCPUs (Intel Xeon)."]}}